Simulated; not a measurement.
{"formula": "Y5Au2", "space_group": "C2/c", "property": "relaxed structure and formation energy", "method": {"name": "r²SCAN", "program": "our DFT code", "known_error": "On alloys and other crystals with few anions or none in our tests, it missed measured formation enthalpies by 0.05 eV per atom and volumes by 1.5% on average. Its competing phases and elements may have used any of our builds. Put on one zero, their energies agreed within 0.13 meV per atom in nine of ten, but about one magnetic run in fifty ended in another state."}, "notes": ["A learned potential took the relaxation's first steps, and DFT finished it. No distortion of lower symmetry was looked for, except any that an order of spins or orbitals brings, so the crystal may be unstable against one.", "The values with spin–orbit coupling rest on a further run, with no atom moved. All the others leave it out. In our tests on six compounds, our DFT code and VASP differed by 0.01 eV per atom on average in the coupling's effect on the formation energy.", "The hull is built from a list of measured and predicted phases of these elements, in the same method. Most of those were relaxed by a learned potential and then loosely by DFT, which in a few left the potential's cell as it was.", "In our tests the cohesive energies of 22 transition metals missed by 0.4 eV per atom on average, and a compound carries its elements' errors in proportion.", "The states at the Fermi level are averaged over about 0.1 eV.", "A label such as Y1 counts that element's sites, in the structure's order.", "The formation energy is relative to hcp Y (ferromagnetic in r²SCAN, unlike the real metal; the moments lower that metal by about 40 meV per Y atom) and fcc Au.", "Our list of phases has no other structure of this formula, so none was compared."], "structure": {"cell": {"a": 16.719, "b": 6.768, "c": 7.047, "beta": 95.99}, "sites": [["Y", "4e", 0, 0.053, 0.25], ["Y", "8f", 0.094, 0.3805, 0.9417], ["Y", "8f", 0.2217, 0.0557, 0.3034], ["Au", "8f", 0.1108, 0.2133, 0.5593]], "relaxed_in": "r²SCAN", "before_relaxation": {"source": "a calculated one from the Alexandria database", "space_group": "C2/c", "cell": {"a": 16.681, "b": 6.828, "c": 7.022, "beta": 95.74}, "sites": [["Y", "4e", 0, 0.0503, 0.25], ["Y", "8f", 0.0941, 0.3778, 0.9469], ["Y", "8f", 0.223, 0.0584, 0.2979], ["Au", "8f", 0.1113, 0.2151, 0.558]]}}, "values": {"formation_energy_eV_per_atom": -0.578, "energy_above_hull_meV_per_atom": 29, "cohesive_energy_eV_per_atom": 4.5, "band_gap_eV": 0.0, "states_at_fermi_level_per_eV_per_atom": 0.83, "unenhanced_sommerfeld_coefficient_mJ_per_K2_per_mol_of_atoms": 1.96, "density_g_per_cm3": 7.02, "volume_Å3_per_atom": 28.32, "magnetic_order": "none", "formation_energy_with_spin_orbit_eV_per_atom": -0.61, "band_gap_with_spin_orbit_eV": 0.0, "states_at_fermi_level_with_spin_orbit_per_eV_per_atom": 0.87, "dimensions_of_bonding": 3, "is_polar": false, "nearest_neighbours_Å": {"Y–Au": 2.88}, "neighbours": {"Y1": "4 Au (2 at 2.92 and 2 at 3.00 Å) and 8 Y at 3.53 to 3.69 Å", "Y2": "3 Au (1 at 2.88, 1 at 2.96 and 1 at 3.61 Å, the nearest two 128° apart) and 5 Y at 3.53 to 3.71 Å", "Y3": "3 Au (1 at 2.92, 1 at 3.01 and 1 at 3.26 Å) and 7 Y at 3.60 to 3.71 Å", "Au": "8 Y at 2.88 to 3.61 Å"}, "lowest_mixture_of_other_formulas": [{"formula": "Y2Au", "space_group": "Pnma", "share_of_atoms": 0.857, "formation_energy_eV_per_atom": -0.709, "structure_is_from": "the Materials Project"}, {"formula": "Y", "share_of_atoms": 0.143}], "energy_above_that_mixture_meV_per_atom": 29}, "notes_on_the_results": {"notes": ["The relaxed crystal is itself among the listed phases, one from Alexandria.", "No lower state came from starting with parallel or opposed spins."]}, "run_times": {"relaxation_and_ground_state": ["The learned potential PET-MAD, first guess at the structure, which DFT may not use (14 atoms): 10 s on 4 vCPUs (Intel Xeon).", "Our DFT code, r²SCAN single point, 15 runs: from 18 s (14 atoms, 100 k-points, light settings) to 3.2 min (14 atoms, 100 k-points, spin-polarised, light settings) on 4 vCPUs, summing to 24 min.", "Our DFT code, r²SCAN single point, 2 runs (spin-polarised, light settings): 33 s (14 atoms, 100 k-points) and 55 s (28 atoms, 50 k-points) on 16 vCPUs (Intel Xeon).", "Our DFT code, r²SCAN relaxation (14 atoms, 120 k-points, 6 steps): 20 s on 16 vCPUs (Intel Xeon).", "Our DFT code, r²SCAN single point with band energies (14 atoms, 120 k-points, bands at 180 k-points): 16 s on 16 vCPUs (AMD EPYC).", "Our DFT code, r²SCAN single point with density of states (14 atoms, 50 k-points, 400-point k-mesh for the density of states): 71 s on 4 vCPUs (Intel Xeon Platinum 8488C).", "Our DFT code, r²SCAN+SOC single point with density of states (14 atoms, 50 k-points, 400-point k-mesh for the density of states): 98 s on 16 vCPUs (Intel Xeon Platinum 8259CL).", "Together these used 2.7 vCPU-hours."]}}